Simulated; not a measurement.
{"formula": "ZnMoN2", "space_group": "P6_3mc", "property": "refractive index and optical absorption", "method": {"name": "r²SCAN by independent particles, moved to HSE06's gap, without excitons, local fields, phonons or spin–orbit coupling", "program": "dft", "known_error": "In our tests on 54 crystals with direct gaps over 1.2 eV, it missed the refractive index measured below the gap by 3% on average, while Abbe numbers were about a quarter too high, and absorption near the edge was often only half the measured."}, "notes": ["Coordinates of k are in the reciprocal axes of the conventional cell."], "caution": "Some of these results are doubtful; see the notes after them.", "values": {"refractive_index_at_long_wavelengths": 3.42, "electronic_permittivity": 11.7, "refractive_index_at_589_nm": 4.05, "refractive_index_at_589_nm_by_polarisation": {"across c": 4.26, "along c": 3.58}, "birefringence_at_long_wavelengths": 0.39, "birefringence_at_589_nm": 0.688, "abbe_number": null, "onset_of_direct_absorption_at_1_per_μm_eV": 2.05, "onset_above_band_gap_eV": 1.5, "onset_of_direct_absorption_at_10_per_μm_eV": 2.5, "direct_absorption_at_589_nm_per_μm": 2.2, "efficiency_of_an_ideal_solar_cell_0.5_μm_thick_by_direct_absorption_percent": 2.9}, "structure": {"cell": {"a": 2.915, "c": 11.409}, "sites": [["Zn", "2b", "1/3", "2/3", 0], ["Mo", "2b", "1/3", "2/3", 0.2294], ["N", "2b", "1/3", "2/3", 0.6125], ["N", "2b", "1/3", "2/3", 0.8355]], "relaxed_in": "r²SCAN", "starting_structure": "a calculated one from the Materials Project"}, "ground_state": {"method": "r²SCAN", "program": "dft", "energy_above_hull_meV_per_atom": 8, "magnetic_order": "none"}, "notes_on_the_results": {"notes": ["Every transition is moved up by 0.57 eV, which makes the least direct gap 2.05 eV, as in HSE06. The band gap in HSE06 is 0.55 eV, and without phonons nothing is absorbed between the two.", "The transition across r²SCAN's least direct gap, at a point near k = (0.09, 0.08, 0), is weak: its Kane energy 2|p|²/m is 0.16 eV, as a mean over polarisations (0.23 across c and 0.00 along c). The first transition at that point whose mean Kane energy is 1 eV or more lies 1.14 eV higher.", "Some polarisation reaches 1 per μm at 2.05 eV, and at 2.45 eV all of them do, a spread of 0.40 eV. By axis, it is first reached at 2.05 eV across c and 2.45 eV along c.", "Up to 9 eV, the mean ε₂, smoothed, has peaks of 12 at 2.8 eV, 12 at 3.6 eV, 15 at 4.6 eV and 15 at 6.5 eV.", "Light of 589 nm lies above the direct gap, so the index there is the real part of a complex one, which we haven't tested and which can change fast with the wavelength. The mean index rises by 0.9473 from 656 to 486 nm, for an Abbe number of 3.2, which doesn't count, since the crystal absorbs at or near those wavelengths.", "Sunlight (AM1.5G) offers 64.8 mA/cm² above the band gap of 0.55 eV, of which a film 500 nm thick on a mirror, with no reflection at its front, absorbs 12.9. With only the radiative loss of a perfect absorber with that gap, a film's efficiency would be 2.9%. That counts only direct absorption. With so indirect a gap a real film also absorbs with a phonon's help, as silicon does, and could be far more efficient.", "The onsets share the error of HSE06's gap. In our tests on 27 semiconductors to which it gave under 1 eV, HSE06 missed the measured gap by 0.2 eV on average.", "The remaining notes are on the crystal's structure and ground state.", "In r²SCAN, a gap as narrow as this crystal's is often half the real one, or less."]}, "run_times": {"this_property": ["HSE06 single point with band energies (8 atoms, 243 k-points, bands at 2 k-points): 26 s on 16 vCPUs (AMD EPYC).", "HSE06 single point (8 atoms, 243 k-points): 11 s on 16 vCPUs (AMD EPYC).", "r²SCAN single point with independent-particle optics, 2 runs (8 atoms, 432 k-points): 14 s (1 k-point for the optics, 21 empty bands) and 7.2 min (31 empty bands) on 4 vCPUs (Intel Xeon).", "Together these used 40 vCPU-minutes."]}}